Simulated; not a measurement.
{"formula": "TiRuOsGe", "space_group": "F-43m", "property": "effective masses", "method": {"name": "r²SCAN without spin–orbit coupling or phonons, as the bare bands' conductivity masses, averaged over each edge's carriers at 300 K", "program": "The DFT code and BoltzTraP2 26.3.1", "known_error": "Our tests don't cover masses that fail their checks, or that are from a gap under 0.1 eV."}, "notes": ["Carrier masses, by BoltzTraP2 on the DFT code's bands in r²SCAN without spin–orbit coupling, whose gap is 0.05 eV. They are averaged over the carriers in all of a band edge's valleys at 300 K, with one relaxation time. The figures in these notes are only a guide, and aren't given as values.", "The remaining notes are on the crystal's structure and ground state.", "In an intermetallic compound, boride, carbide or silicide of a transition metal, the gap in r²SCAN can be too wide as well as too narrow."], "caution": "Some of these results are doubtful; see the notes after them.", "structure": {"cell": {"a": 6.063}, "sites": [["Ti", "4a", 0, 0, 0], ["Ru", "4c", 0.25, 0.25, 0.25], ["Os", "4d", 0.75, 0.75, 0.75], ["Ge", "4b", 0.5, 0.5, 0.5]], "relaxed_in": "r²SCAN", "starting_structure": "a calculated one from the Alexandria database"}, "values": {"electron_mass_mₑ": null, "hole_mass_mₑ": null}, "ground_state": {"method": "r²SCAN", "program": "dft", "energy_above_hull_meV_per_atom": 0, "magnetic_order": "none"}, "notes_on_the_results": {"notes": ["Electrons, whose edge lies at X: 0.51 mₑ in all directions. Their density-of-states mass, with all bands and valleys, is 1.06 mₑ. At the edge's own wavevector, the next band lies 0.52 eV higher. Among the states within 0.1 eV of the edge, that vertical distance falls to about 0.40 eV.", "Holes, whose edge lies at Γ: 0.22 mₑ in all directions. Their density-of-states mass, with all bands and valleys, is 0.47 mₑ. Three bands meet at the edge, to within 5 meV.", "With a gap under 0.1 eV the masses are unsure, since a slight error in the levels could close it, or change a light mass greatly."]}, "run_times": {"this_property": ["r²SCAN single point with band energies, 6 runs (4 atoms, 9×9×9 k-mesh): from 8 s (bands at 52 k-points) to 21 s (bands at 320 k-points) on 4 vCPUs (Intel Xeon), summing to 73 s.", "BoltzTraP2, band interpolation and Boltzmann transport (4 atoms, 5 bands, 222 irreducible k-points): 22 s on 4 vCPUs (AMD EPYC).", "Together these used 6.3 vCPU-minutes."]}}